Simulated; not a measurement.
{"formula": "CaF2", "space_group": "P4_2/mnm", "property": "spin–orbit splittings at the band edges", "method": {"name": "r²SCAN with spin–orbit coupling", "program": "dft", "known_error": "In our tests on 11 semiconductors with no atom heavier than tellurium, r²SCAN's split-off energies were typically 5% under the measured ones (in Carrier and Wei, arXiv:cond-mat/0403409), while its gaps are usually too narrow, and its spin splittings have had only one test against measurement (Sakano et al., arXiv:1205.3005)."}, "notes": ["The bands, and so the gap, were made self-consistent with spin–orbit coupling, with no atom moved.", "The crystal has an inversion, which with time reversal keeps every level twofold, so no band's spins are split.", "The remaining notes are on the crystal's structure and ground state.", "The gap of a halide in r²SCAN is typically 25 to 35% too narrow, by our tests."], "values": {"r²SCAN_gap_without_the_coupling_eV": 7.6, "r²SCAN_gap_with_the_coupling_eV": 7.6, "valence_top_at": "Γ", "conduction_bottom_at": "Γ", "valence_spin_splitting_meV": 0, "valence_spin_splitting_coefficient_α_eV_Å": 0, "conduction_spin_splitting_meV": 0, "conduction_spin_splitting_coefficient_α_eV_Å": 0}, "measured": ["Measured on CaF2 (Fm-3m): band gap 11.8 eV.", "Measured on CaF2 (Fm-3m): band gap 12.6 eV.", "Measured on CaF2 (Fm-3m): band gap 12.1 eV."], "structure": {"cell": {"a": 5.165, "c": 3.561}, "sites": [["Ca", "2a", 0, 0, 0], ["F", "4f", 0.3075, 0.3075, 0]], "relaxed_in": "r²SCAN", "starting_structure": "a calculated one from the Open Quantum Materials Database"}, "ground_state": {"method": "r²SCAN", "program": "dft", "energy_above_hull_meV_per_atom": 83, "magnetic_order": "none"}, "notes_on_the_results": {"notes": ["Without the coupling, neither edge is a threefold level that lies clear of the other bands, so no split-off energy is given.", "The remaining notes are on the crystal's structure and ground state.", "The crystal's relaxation began in space group Pnnm with 6 atoms in the primitive cell, and ended within 0.03 Å of the higher symmetry of space group P4_2/mnm.", "The crystal lies 83 meV per atom above another structure of this formula, a measured one (COD 2300449) in space group Fm-3m."]}, "run_times": {"this_property": ["r²SCAN+SOC single point with band energies (6 atoms, 120 k-points, with a search for the band edges over many further k-points): 11 s on 16 vCPUs (AMD EPYC)."]}}